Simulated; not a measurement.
{"formula": "CaAlF5", "space_group": "P2_1/c", "property": "surface energy and band edges", "of": {"face": "(1 0 -4)", "termination": "2 F, with CaAlF at 0.21 Å beneath it as cut"}, "method": {"name": "r²SCAN on a slab, with HSE06 for the band edges that are marked so", "program": "dft", "known_error": "In our tests on ten faces, ionisation energies were on average 0.4 eV off in HSE06 and 0.8 in r²SCAN, and up to 1.1 and 1.7 too low (MgO), and seven faces' affinities 0.3 and 0.4 eV off on average, and up to 0.9 and 1.2; the surface energy is untested."}, "notes": ["The band edges are the crystal's own, and leave out the face's states in the gap.", "The cut breaks 8.1 Ca–F (2.29 to 2.33 Å) and 4.1 Al–F (1.87 Å) bonds per nm², for the two new faces together.", "The slab is bare and stoichiometric. A learned potential (PET-OMat) chose its cut and starting positions, from which r²SCAN relaxed it, with its middle held. A reconstruction may have been missed.", "The remaining notes are on the crystal's structure and ground state.", "The gap of a halide in r²SCAN is typically 25 to 35% too narrow, by our tests."], "caution": "Some of these results are doubtful; see the notes after them.", "structure": {"cell": {"a": 5.334, "b": 9.83, "c": 7.305, "beta": 109.8}, "sites": [["Ca", "4e", 0.0297, 0.0199, 0.2552], ["Al", "4e", 0.3952, 0.247, 0.5996], ["F", "4e", 0.1182, 0.1265, 0.5562], ["F", "4e", 0.1518, 0.1184, 0.0089], ["F", "4e", 0.3418, 0.6383, 0.3616], ["F", "4e", 0.3634, 0.212, 0.341], ["F", "4e", 0.3879, 0.6092, 0.8159]], "relaxed_in": "r²SCAN", "starting_structure": "a calculated one from the Materials Project", "slab": {"atoms": 252, "thickness_A": 16.4, "surface_cell": {"a": 9.83, "b": 20.07, "gamma": 90.0}}}, "values": {"surface_energy_J_per_m2": 0.58, "ionisation_energy_eV": 8.76, "electron_affinity_eV": 0.54, "ionisation_energy_hse06_eV": 9.88, "electron_affinity_hse06_eV": 0.24, "gap_at_face_eV": 7.7, "filled_surface_states_above_valence_top_eV": 0.12, "empty_surface_states_below_conduction_bottom_eV": 0.39, "tensile_surface_stress_averaged_over_directions_N_per_m": 0.2, "outer_atoms_move_out_from_slab_middle_A": {"F": {"least": -0.09, "greatest": 0.25}}}, "ground_state": {"method": "r²SCAN", "program": "dft", "energy_above_hull_meV_per_atom": 7, "magnetic_order": "none"}, "notes_on_the_results": {"notes": ["The lowest of the face's empty states lies only 0.93 eV under the vacuum level, and so may reach well outside the face.", "The gap is wider than any in our tests, so the band edges may be off by more than in those."]}, "run_times": {"this_property": ["The learned potential PET-OMat, first guess at the structure, which DFT may not use (28 atoms): 12 s on 4 vCPUs (AMD EPYC).", "The learned potential PET-OMat, screening and relaxations of candidate slabs, 6 runs: from 13 s (at most 128 atoms) to 9.2 min (at most 128 atoms, 12 faces) on 16 vCPUs, summing to 26 min.", "r²SCAN relaxation in a fixed cell, 8 runs (cell with vacuum): from 22 s (56 atoms, 6 k-points, 5 steps) to 2.4 min (252 atoms, 2 k-points, 6 steps) on 16 vCPUs (AMD EPYC), summing to 7.0 min.", "r²SCAN single point, 13 runs: from 9 s (56 atoms, 3 k-points, cell with vacuum) to 98 s (252 atoms, 3 k-points, cell with vacuum) on 16 vCPUs (AMD EPYC), summing to 6.8 min.", "r²SCAN single point, 2 runs (28 atoms): 21 s (48 k-points) and 22 s (40 k-points) on 4 vCPUs (AMD EPYC).", "r²SCAN single point with band energies, 4 runs (cell with vacuum): from 67 s (84 atoms, 8 k-points, bands at 22 k-points) to 5.3 min (252 atoms, 3 k-points, bands at 9 k-points) on 16 vCPUs (AMD EPYC), summing to 9.1 min.", "r²SCAN single point with band energies, 2 runs (28 atoms, bands at 1 k-point): 13 s (18 k-points) and 13 s (24 k-points) on 4 vCPUs (AMD EPYC).", "HSE06 single point (28 atoms, 18 k-points): 16 s on 16 vCPUs (AMD EPYC).", "HSE06 single point, 4 runs (cell with vacuum): from 38 s (56 atoms, 3 k-points) to 4.5 min (168 atoms, 2 k-points) on 16 vCPUs (AMD EPYC), summing to 7.2 min.", "Together these used 15 vCPU-hours.", "These runs were for 4 cuts of its faces together."]}}